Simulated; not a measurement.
{"formula": "Sr5InGe2", "space_group": "I4/mcm", "property": "magnetic ground state among collinear orders", "method": {"name": "r²SCAN", "program": "dft", "known_error": "On metals with no moment on V to Ni or in an f shell in our tests, it told rightly whether a magnet has a net moment or is an antiferromagnet in 4 of 7, gave moments to 7 of 18 that have no magnetic order, and made weak magnets' moments several times too large. Its competing phases and elements may have used any of our builds. Put on one zero, their energies agreed within 0.13 meV per atom in nine of ten, but about one magnetic run in fifty ended in another state."}, "notes": ["The moments are spins alone, and a site's is that within a sphere whose radius is about 0.4 of its atom's shortest bond."], "caution": "Some of these results are doubtful; see the notes after them.", "values": {"magnetic_order": "antiferromagnetic", "kind_of_order_is_decided_in_this_method": true, "net_moment_μB_per_formula_unit": 0.0, "site_moments_μB": {"In": [0.38, -0.38]}, "list_of_orders": [{"order": "the ground state's order (spins opposed in none of the In–In pairs at 5.87 Å and all at 8.19 Å)", "energy_meV_per_magnetic_atom": -3.3}, {"order": "parallel spins", "energy_meV_per_magnetic_atom": 0}, {"order": "spins opposed in 1/4 of the In–In pairs at 5.87 Å and all at 8.19 Å", "energy_meV_per_magnetic_atom": 49}, {"order": "spins opposed in half of the In–In pairs at 5.87 Å and half at 8.19 Å", "energy_meV_per_magnetic_atom": 50}]}, "structure": {"cell": {"a": 8.318, "c": 16.331}, "sites": [["Sr", "4c", 0, 0, 0], ["Sr", "16l", 0.1755, 0.6755, 0.1346], ["In", "4a", 0, 0, 0.25], ["Ge", "8h", 0.3881, 0.8881, 0]], "relaxed_in": "r²SCAN", "starting_structure": "a calculated one from the Alexandria database"}, "ground_state": {"method": "r²SCAN", "program": "dft", "energy_above_hull_meV_per_atom": 18}, "notes_on_the_results": {"notes": ["By their coarse meshes of k-points, the list's energies can be several meV off.", "Spins are parallel out to 5.88 Å, and opposed in all of the In–In pairs at 8.17 Å and in none at 8.32 Å. The spins form alternating (001) layers, 8.2 Å apart. DFT often gives a metal weak moments that the real one lacks, so this one's may not be real.", "This is the lowest state found from nine collinear starts. The list's distances and energies, per In, are from rougher runs with fewer k-points, on the structure relaxed from parallel spins. With the two compared states relaxed and with the full k-points, this state lies 6.7 meV per In below parallel spins. The list leaves out further states, from +75 up."]}}